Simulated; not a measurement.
{"formula": "Ti5Si3", "space_group": "P6_3/mcm", "property": "the elastic constants, and the bulk, shear and Young's moduli", "method": {"name": "small strains, starting from the crystal as relaxed in vdW-DF2", "program": "VASP 6.6.1", "run_in": "vdW-DF2", "as_run": ["VASP strained the relaxed crystal, in vdW-DF2."], "in_general": "The cell is strained slightly along each independent direction, its atoms are relaxed, and the elastic constants are read from the stresses, in the ground state's own method and magnetic order. The moduli are Hill's means for a dense polycrystal at 0 K. They say how a perfect crystal gives at first, and nothing of when it yields or breaks. Our DFT code, VASP or ABINIT gives the forces and stresses, and our own scripts fit the constants to them. Outside our DFT code they also relax the atoms, and they correct VASP's stress for its cutoff."}, "notes": ["VASP strained the relaxed crystal, in vdW-DF2."], "structure": {"cell": {"a": 7.563, "c": 5.216}, "sites": [["Ti", "4d", "1/3", "2/3", 0], ["Ti", "6g", 0.251, 0, 0.25], ["Si", "6g", 0.6104, 0, 0.25]], "relaxed_in": "vdW-DF2", "starting_structure": "a measured one from the Crystallography Open Database"}, "values": {"bulk_modulus_in_GPa": 123, "shear_modulus_in_GPa": 80, "Young's_modulus_in_GPa": 197}, "notes_on_the_results": {"notes": ["Elastic constants in GPa (atoms relaxed under strains of about 2%, x along a and y in the plane of a and b): C₁₁ = 244, C₁₂ = 99.3, C₁₃ = 46.5, C₃₃ = 236, C₄₄ = 76.4.", "A polycrystal, by Hill's mean: bulk modulus 123 GPa, shear modulus 79.7 GPa, Young's modulus 197 GPa, Poisson's ratio 0.23."]}, "run_times": {"this_calculation": ["The learned potential PET-OMat, finite-difference Hessian to precondition DFT's relaxation, 4 runs (16 atoms): 9 to 10 s each on 4 vCPUs (AMD EPYC), summing to 39 s.", "VASP, vdW-DF2 relaxation in a fixed cell for the elastic constants, 4 runs (16 atoms, 704 k-points): from 8.4 min (3 steps) to 37 min (4 steps) on 32 vCPUs, summing to 73 min.", "Together these used 39 vCPU-hours."]}}